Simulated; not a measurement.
{"formula": "Sr2GeSe2S2", "space_group": "Ama2", "property": "refractive index and optical absorption", "method": {"name": "r²SCAN+rVV10 by independent particles, moved to HSE06's gap, without excitons, local fields, phonons or spin–orbit coupling", "program": "dft", "known_error": "In our tests on 54 crystals with direct gaps over 1.2 eV, it missed the refractive index measured below the gap by 3% on average, while Abbe numbers were about a quarter too high, and absorption near the edge was often only half the measured."}, "notes": ["The onsets share the error of HSE06's gap. In our tests on 150 semiconductors to which it gave 1 to 4 eV, HSE06 missed the measured gap by 0.3 eV on average, and was up to about 1 eV too narrow in ionic ones.", "Coordinates of k are in the reciprocal axes of the conventional cell.", "The remaining notes are on the crystal's structure and ground state.", "The gap in r²SCAN+rVV10 is typically 20 to 30% too narrow, by our tests."], "caution": "Some of these results are doubtful; see the notes after them.", "values": {"refractive_index_at_long_wavelengths": 2.29, "electronic_permittivity": 5.25, "refractive_index_at_589_nm": 2.4, "refractive_index_at_589_nm_by_polarisation": {"along a": 2.44, "along b": 2.33, "along c": 2.44}, "birefringence_at_long_wavelengths": 0.094, "birefringence_at_589_nm": 0.115, "abbe_number": 15, "onset_of_direct_absorption_at_1_per_μm_eV": 3.79, "onset_above_band_gap_eV": 0.58, "onset_of_direct_absorption_at_10_per_μm_eV": 3.96, "direct_absorption_at_589_nm_per_μm": 0, "efficiency_of_an_ideal_solar_cell_0.5_μm_thick_by_direct_absorption_percent": 0.4}, "structure": {"cell": {"a": 10.034, "b": 10.278, "c": 7.245}, "sites": [["Sr", "4a", 0, 0, 0], ["Sr", "4b", 0.25, 0.1815, 0.4553], ["Ge", "4b", 0.25, 0.2818, 0.9604], ["Se", "8c", 0.0583, 0.2917, 0.1479], ["S", "4b", 0.25, 0.0867, 0.8275], ["S", "4b", 0.25, 0.4295, 0.7341]], "relaxed_in": "r²SCAN+rVV10", "starting_structure": "a calculated one, made by putting other elements into a structure from the Materials Project or the Crystallography Open Database and relaxing it with the learned potential PET-OMat"}, "ground_state": {"method": "r²SCAN+rVV10", "program": "dft", "energy_above_hull_meV_per_atom": 0, "magnetic_order": "none"}, "notes_on_the_results": {"notes": ["Every transition is moved up by 0.63 eV, which makes the least direct gap 3.21 eV, as in HSE06. That is also its band gap, to within 0.02 eV.", "The transition across r²SCAN+rVV10's least direct gap, at the zone-boundary point k = (0, 1, 0), is forbidden or nearly so: its Kane energy 2|p|²/m is under 0.01 eV. The first transition at that point whose mean Kane energy is 1 eV or more lies 1.04 eV higher.", "Direct absorption that is under 1 per μm, but can still matter in a thick piece, begins at the least direct gap of 3.21 eV.", "The polarisations' onsets lie close together: their spread, from where one reaches 1 per μm to where all do, is 0.05 eV.", "Up to 10 eV, the mean ε₂, smoothed, has peaks of 5.7 at 4.2 eV and 10 at 6.6 eV.", "Spin–orbit coupling, which is left out, narrows the band gap by 0.07 eV, and may move the onsets by as much."]}, "run_times": {"this_property": ["HSE06 single point with band energies (14 atoms, 32 k-points, bands at 1 k-point): 45 s on 16 vCPUs (AMD EPYC).", "r²SCAN+rVV10 single point with independent-particle optics, 2 runs (14 atoms, 48 k-points): 45 s (1 k-point for the optics, 50 empty bands) and 9.6 min (88 empty bands) on 4 vCPUs (AMD EPYC).", "Together these used 53 vCPU-minutes."]}}